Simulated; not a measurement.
{"series": "A molecule parts over two of the surface's atoms (the etchant: HF; the proton's relay: H₂O; the atoms to which its halves are drawn: a cation and NH₂)", "what_changes": "the surface and its site", "about": "These values are gathered from the members' own records, and the series may have further members that aren't given here. A pair of members is compared in the methods that have both. The methods disagree on it if two put it in opposite orders, each by more than any stated margin, and it's otherwise too close to tell if one is within that margin. Signs are counted likewise. A percentage is null where the mean size is within the margin. Agreement between methods doesn't show that they're right.", "quantities": [{"quantity": "the barrier from the lowest earlier minimum on the surface to the saddle, in eV", "methods_and_checks": ["Plane-wave PAW DFT on slabs in the DFT code, with no zero-point terms. A learned potential proposed the structures, r²SCAN+rVV10 converged them, and any other method is a single point on those. This sort of step hasn't been checked against measurements. Where 17 saddles from the same search were set against experiments, mostly for small molecules on silicon and metals, r²SCAN+rVV10's energy from the gas was off by 0.38 eV on average (70% of their mean size), and too low in 16. RPBE has no dispersion term, so can put a state that dispersion binds, as it does a large adsorbed molecule, far too high. The methods' agreement is therefore also counted without it."], "members": [{"member": "GaN(0001), with NH₂ on three in four of the top Ga atoms and NH₃ on the rest; Ga and NH₂", "note": "Its own record lists a doubt.", "r²SCAN+rVV10": 1.39, "HSE06-D3(BJ)": 1.46, "rev-vdW-DF2": 1.49, "RPBE": 1.77, "ωB97M-V": 1.4}, {"member": "aminated monoclinic HfO₂(001), with 3.8 bridging NH₂ and 3.8 bridging OH per nm²; Hf and NH₂", "note": "It counts from an adsorbed form off the path, and 0.15 eV of it in r²SCAN+rVV10 is only the rise from there to the path's start.", "r²SCAN+rVV10": 0.17, "HSE06-D3(BJ)": 0.26, "rev-vdW-DF2": 0.16, "RPBE": 0.13, "ωB97M-V": 0.34}], "agreement": {"margin": 0.03, "all methods but RPBE": {"on_each_member's_sign": {"agree": 2, "disagree": 0}, "on_each_pair's_order": {"agree": 1, "disagree": 0}}, "all methods": {"on_each_member's_sign": {"agree": 2, "disagree": 0}, "on_each_pair's_order": {"agree": 1, "disagree": 0}}, "HSE06-D3(BJ) against r²SCAN+rVV10": {"on_each_member's_sign": {"agree": 2, "disagree": 0}, "on_each_pair's_order": {"agree": 1, "disagree": 0}, "mean_difference": 0.08, "mean_absolute_difference_as_percent_of_the_mean_size": 10.3, "mean_absolute_difference_in_changes_between_members_as_percent_of_their_mean_size": 1.6}, "rev-vdW-DF2 against r²SCAN+rVV10": {"on_each_member's_sign": {"agree": 2, "disagree": 0}, "on_each_pair's_order": {"agree": 1, "disagree": 0}, "mean_difference": 0.045, "mean_absolute_difference_as_percent_of_the_mean_size": 7.1, "mean_absolute_difference_in_changes_between_members_as_percent_of_their_mean_size": 9.0}, "ωB97M-V against r²SCAN+rVV10": {"on_each_member's_sign": {"agree": 2, "disagree": 0}, "on_each_pair's_order": {"agree": 1, "disagree": 0}, "mean_difference": 0.09, "mean_absolute_difference_as_percent_of_the_mean_size": 11.5, "mean_absolute_difference_in_changes_between_members_as_percent_of_their_mean_size": 13.1}, "RPBE against r²SCAN+rVV10": {"on_each_member's_sign": {"agree": 2, "disagree": 0}, "on_each_pair's_order": {"agree": 1, "disagree": 0}, "mean_difference": 0.17, "mean_absolute_difference_as_percent_of_the_mean_size": 26.9, "mean_absolute_difference_in_changes_between_members_as_percent_of_their_mean_size": 34.4}}}, {"quantity": "the largest rise on the whole way from the reactants to the products, any desorption included, in eV", "methods_and_checks": ["Plane-wave PAW DFT on slabs in the DFT code, with no zero-point terms. A learned potential proposed the structures, r²SCAN+rVV10 converged them, and any other method is a single point on those. This sort of step hasn't been checked against measurements. Where 17 saddles from the same search were set against experiments, mostly for small molecules on silicon and metals, r²SCAN+rVV10's energy from the gas was off by 0.38 eV on average (70% of their mean size), and too low in 16. RPBE has no dispersion term, so can put a state that dispersion binds, as it does a large adsorbed molecule, far too high. The methods' agreement is therefore also counted without it."], "members": [{"member": "GaN(0001), with NH₂ on three in four of the top Ga atoms and NH₃ on the rest; Ga and NH₂", "note": "Its own record lists a doubt.", "r²SCAN+rVV10": 1.39, "HSE06-D3(BJ)": 1.46, "rev-vdW-DF2": 1.49, "RPBE": 1.77, "ωB97M-V": 1.4}, {"member": "aminated monoclinic HfO₂(001), with 3.8 bridging NH₂ and 3.8 bridging OH per nm²; Hf and NH₂", "note": "It includes the relay's own desorption. In r²SCAN+rVV10 its surface after the step lies 0.80 eV above the lowest product found, so a better way to the gas may need up to that much less.", "r²SCAN+rVV10": 1.87, "HSE06-D3(BJ)": 1.76, "rev-vdW-DF2": 1.62, "RPBE": 0.57, "ωB97M-V": 1.85}], "agreement": {"margin": 0.03, "all methods but RPBE": {"on_each_member's_sign": {"agree": 2, "disagree": 0}, "on_each_pair's_order": {"agree": 1, "disagree": 0}}, "all methods": {"on_each_member's_sign": {"agree": 2, "disagree": 0}, "on_each_pair's_order": {"agree": 0, "disagree": 1}}, "HSE06-D3(BJ) against r²SCAN+rVV10": {"on_each_member's_sign": {"agree": 2, "disagree": 0}, "on_each_pair's_order": {"agree": 1, "disagree": 0}, "mean_difference": -0.02, "mean_absolute_difference_as_percent_of_the_mean_size": 5.5, "mean_absolute_difference_in_changes_between_members_as_percent_of_their_mean_size": 37.5}, "rev-vdW-DF2 against r²SCAN+rVV10": {"on_each_member's_sign": {"agree": 2, "disagree": 0}, "on_each_pair's_order": {"agree": 1, "disagree": 0}, "mean_difference": -0.075, "mean_absolute_difference_as_percent_of_the_mean_size": 10.7, "mean_absolute_difference_in_changes_between_members_as_percent_of_their_mean_size": 72.9}, "ωB97M-V against r²SCAN+rVV10": {"on_each_member's_sign": {"agree": 2, "disagree": 0}, "on_each_pair's_order": {"agree": 1, "disagree": 0}, "mean_difference": -0.005, "mean_absolute_difference_as_percent_of_the_mean_size": 0.9, "mean_absolute_difference_in_changes_between_members_as_percent_of_their_mean_size": 6.3}, "RPBE against r²SCAN+rVV10": {"on_each_member's_sign": {"agree": 2, "disagree": 0}, "on_each_pair's_order": {"agree": 0, "disagree": 1}, "mean_difference": -0.46, "mean_absolute_difference_as_percent_of_the_mean_size": 51.5, "mean_absolute_difference_in_changes_between_members_as_percent_of_their_mean_size": 350.0}}}, {"quantity": "the saddle's energy from the gas, in eV", "methods_and_checks": ["Plane-wave PAW DFT on slabs in the DFT code, with no zero-point terms. A learned potential proposed the structures, r²SCAN+rVV10 converged them, and any other method is a single point on those. This sort of step hasn't been checked against measurements. Where 17 saddles from the same search were set against experiments, mostly for small molecules on silicon and metals, r²SCAN+rVV10's energy from the gas was off by 0.38 eV on average (70% of their mean size), and too low in 16. RPBE has no dispersion term, so can put a state that dispersion binds, as it does a large adsorbed molecule, far too high. The methods' agreement is therefore also counted without it."], "members": [{"member": "GaN(0001), with NH₂ on three in four of the top Ga atoms and NH₃ on the rest; Ga and NH₂", "note": "Its own record lists a doubt.", "r²SCAN+rVV10": -0.04, "HSE06-D3(BJ)": 0.16, "rev-vdW-DF2": 0.21, "RPBE": 1.15, "ωB97M-V": 0.18}, {"member": "aminated monoclinic HfO₂(001), with 3.8 bridging NH₂ and 3.8 bridging OH per nm²; Hf and NH₂", "r²SCAN+rVV10": -1.15, "HSE06-D3(BJ)": -0.91, "rev-vdW-DF2": -0.94, "RPBE": -0.16, "ωB97M-V": -0.9}], "agreement": {"margin": 0.03, "all methods but RPBE": {"on_each_member's_sign": {"agree": 1, "disagree": 1}, "on_each_pair's_order": {"agree": 1, "disagree": 0}}, "all methods": {"on_each_member's_sign": {"agree": 1, "disagree": 1}, "on_each_pair's_order": {"agree": 1, "disagree": 0}}, "HSE06-D3(BJ) against r²SCAN+rVV10": {"on_each_member's_sign": {"agree": 1, "disagree": 1}, "on_each_pair's_order": {"agree": 1, "disagree": 0}, "mean_difference": 0.22, "mean_absolute_difference_as_percent_of_the_mean_size": 37.0, "mean_absolute_difference_in_changes_between_members_as_percent_of_their_mean_size": 3.6}, "rev-vdW-DF2 against r²SCAN+rVV10": {"on_each_member's_sign": {"agree": 1, "disagree": 1}, "on_each_pair's_order": {"agree": 1, "disagree": 0}, "mean_difference": 0.23, "mean_absolute_difference_as_percent_of_the_mean_size": 38.7, "mean_absolute_difference_in_changes_between_members_as_percent_of_their_mean_size": 3.6}, "ωB97M-V against r²SCAN+rVV10": {"on_each_member's_sign": {"agree": 1, "disagree": 1}, "on_each_pair's_order": {"agree": 1, "disagree": 0}, "mean_difference": 0.235, "mean_absolute_difference_as_percent_of_the_mean_size": 39.5, "mean_absolute_difference_in_changes_between_members_as_percent_of_their_mean_size": 2.7}, "RPBE against r²SCAN+rVV10": {"on_each_member's_sign": {"agree": 1, "disagree": 1}, "on_each_pair's_order": {"agree": 1, "disagree": 0}, "mean_difference": 1.09, "mean_absolute_difference_as_percent_of_the_mean_size": 183.2, "mean_absolute_difference_in_changes_between_members_as_percent_of_their_mean_size": 18.0}}}, {"quantity": "the adsorption energy, in eV", "methods_and_checks": ["Plane-wave PAW DFT on slabs in the DFT code, with no zero-point terms. A learned potential proposed the structures, r²SCAN+rVV10 converged them, and any other method is a single point on those. This sort of step hasn't been checked against measurements. Where 17 saddles from the same search were set against experiments, mostly for small molecules on silicon and metals, r²SCAN+rVV10's energy from the gas was off by 0.38 eV on average (70% of their mean size), and too low in 16. RPBE has no dispersion term, so can put a state that dispersion binds, as it does a large adsorbed molecule, far too high. The methods' agreement is therefore also counted without it."], "members": [{"member": "GaN(0001), with NH₂ on three in four of the top Ga atoms and NH₃ on the rest; Ga and NH₂", "note": "Its own record lists a doubt.", "HSE06-D3(BJ)": -0.96, "rev-vdW-DF2": -0.95, "RPBE": -0.46, "ωB97M-V": -0.92}, {"member": "aminated monoclinic HfO₂(001), with 3.8 bridging NH₂ and 3.8 bridging OH per nm²; Hf and NH₂", "r²SCAN+rVV10": -1.32, "HSE06-D3(BJ)": -1.17, "rev-vdW-DF2": -1.1, "RPBE": -0.29, "ωB97M-V": -1.24}]}, {"quantity": "the reaction energy, in eV", "methods_and_checks": ["Plane-wave PAW DFT on slabs in the DFT code, with no zero-point terms. A learned potential proposed the structures, r²SCAN+rVV10 converged them, and any other method is a single point on those. This sort of step hasn't been checked against measurements. Where 17 saddles from the same search were set against experiments, mostly for small molecules on silicon and metals, r²SCAN+rVV10's energy from the gas was off by 0.38 eV on average (70% of their mean size), and too low in 16. RPBE has no dispersion term, so can put a state that dispersion binds, as it does a large adsorbed molecule, far too high. The methods' agreement is therefore also counted without it."], "members": [{"member": "GaN(0001), with NH₂ on three in four of the top Ga atoms and NH₃ on the rest; Ga and NH₂", "note": "Its own record lists a doubt.", "r²SCAN+rVV10": -1.29, "HSE06-D3(BJ)": -1.15, "rev-vdW-DF2": -1.25, "RPBE": -1.54, "ωB97M-V": -1.24}, {"member": "aminated monoclinic HfO₂(001), with 3.8 bridging NH₂ and 3.8 bridging OH per nm²; Hf and NH₂", "note": "It's to the lowest product found. The path's own is -0.30 eV in r²SCAN+rVV10.", "r²SCAN+rVV10": -1.1, "HSE06-D3(BJ)": -0.94, "rev-vdW-DF2": -1.03, "RPBE": -1.26}]}]}